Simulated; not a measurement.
{"material": "amorphous Ho₂Mg₂O₅ on monolayer MoSe₂", "family": "amorphous insulators on monolayer channels", "design": {"channel": "MoSe2", "host": "Mg", "guest": "Ho", "share": 0.5, "nitrogen": 0}, "what": "one periodic stack of amorphous Ho₂Mg₂O₅ and monolayer MoSe₂, with two interfaces", "formula": "Ho30Mg30Mo12H8O79Se24", "method": "A stack is periodic, with one perfect trigonal prismatic sheet of 12 formula units between the two faces of a film of the insulator. The film was melted and quenched alone by the learned potential PET-MAD, with every mass set to 25 u, and four hydrogens on each face, which extra anions balance (two H₂O in an oxide). Restraints kept it within 21 Å, the anions apart, and each hydrogen on an anion near its face. That potential, with D3's dispersion, laid the sheet on the film and set the stack's height. Then r²SCAN+rVV10 relaxed its atoms for up to about eight steps at Γ, and r²SCAN at one other k-point lined up the sheet and the film's middle by the potentials at their atoms. The insulator's edges are medians over 6 cells of the glass alone, which PET-MAD quenched and r²SCAN relaxed. They are from PBE0 with 1/ε∞ of exact exchange, in one snapshot of PET-MAD's zero-point and 300 K vibrations. The sheet is cut from the 2H crystal, as r²SCAN+rVV10 relaxes that. Its edges are the free sheet's in HSE06, each moved as spin–orbit coupling moves r²SCAN's. The code is our DFT code, but for the crystal, the spin–orbit shifts and the glass's ε∞, which are VASP's.", "check_against_measurements": {"summary": "This method failed its check, against 20 barriers for holes by photoemission on MoS₂ and WS₂ of one or more layers. A change of insulator was 1.31 eV off (root mean square), where 0.5 was allowed and predicting no change gives 1.28. The values were 1.0 eV off, and the worst, one each of TiO₂ and ZnO, 2.5 eV. Three changes of channel on silica were 0.95 eV off, against 0.57. Six conduction edges by internal photoemission were from 0.4 eV too low to 1.4 eV too high. These figures are from before hydrogen was tethered to the anions in the melt. The channel's gap, which the barrier for electrons subtracts, is unchecked, as are the density, the permittivity and the bonds.", "properties": {}}, "known_limit": "Where our DFT code holds a lanthanide's 4f shell in the core, it uses pslibrary's PAW files with an added f projector. That projector was set by agreement with VASP, so a repeat in VASP isn't wholly independent.", "caveats": ["The barriers rest on the dipoles of the film's faces, which the potential and the assumed amount of hydrogen set, and the standard errors leave that out. The potential feels no long-range field, and nothing keeps a film unpolarised. So a stack's barriers are for the film's middle, between faces whose own can differ by 2 eV. An insulator that is grown on a sheet may meet it quite differently, and its screening of the sheet's gap isn't included.", "A stack has a gap if r²SCAN gives it over 0.3 eV at its one k-point. The others are averaged in, and the mean is unsound if they are the majority.", "The learned potential treated Ho as Y. DFT has Ho with its 4f shell in the core, so the edges leave out any 4f levels.", "By our own rule, a cell is partly crystallised if its cations' strongest Bragg peak is over half a perfect crystal's. Glassy ones have 0.15 to 0.4 of it, and some lie between.", "The hybrid's gaps of these glasses can miss those of real films by about 2 eV either way. Silica's is 9.9 eV against a measured 8.9 (Afanas'ev and Stesmans, 2000).", "The quick quench leaves defects in some films, such as molecules of water, or silicon with under four anions."], "this_stack": {"electron_barrier_ev": 3.49, "hole_barrier_ev": 0.445, "r2scan_gap_at_one_k_point_ev": 0.843}, "mean_of_all_stacks": {"electron_barrier_ev": 3.032, "hole_barrier_ev": 0.902, "percent_with_a_gap": 100.0}, "partly_crystallised": false, "strongest_bragg_peak_of_the_cations": 0.383, "closest_pair_across_without_hydrogen": {"atoms": "Se–Mg", "angstrom": 3.05}, "hydrogens_on_no_anion": 0, "oxygens_with_two_or_more_hydrogens": 0, "quench_ps": 15.3, "structure_from_learned_potential": {"lattice_angstrom": [[11.46, 0.0, 0.0], [-5.73, 9.924, 0.0], [0.0, 0.0, 25.932]], "sites_fractional": [["Mo", 0.1697, 0.6351, 0.065], ["Se", 0.8373, 0.3007, 0.0007], ["Se", 0.8355, 0.3004, 0.1283], ["Mo", 0.3372, 0.9682, 0.0641], ["Se", 0.0041, 0.6334, 0.0], ["Se", 0.0023, 0.6348, 0.128], ["Mo", 0.1705, 0.135, 0.064], ["Se", 0.839, 0.8025, 0.9989], ["Se", 0.8381, 0.7992, 0.1248], ["Mo", 0.3358, 0.466, 0.0638], ["Se", 0.0036, 0.1353, 0.0003], ["Se", 0.0026, 0.1315, 0.1284], ["Mo", 0.5043, 0.8018, 0.0637], ["Se", 0.1651, 0.4655, 0.0028], ["Se", 0.1706, 0.4679, 0.1285], ["Mo", 0.5033, 0.302, 0.0635], ["Se", 0.1723, 0.9695, 0.9997], ["Se", 0.1702, 0.9681, 0.1274], ["Mo", 0.6716, 0.6333, 0.062], ["Se", 0.3359, 0.3013, 0.9993], ["Se", 0.3372, 0.3013, 0.1277], ["Mo", 0.8371, 0.9679, 0.0634], ["Se", 0.5031, 0.6345, 0.9997], ["Se", 0.5061, 0.6334, 0.1249], ["Mo", 0.6706, 0.1341, 0.0639], ["Se", 0.3371, 0.8005, 0.0007], ["Se", 0.3376, 0.802, 0.1281], ["Mo", 0.8361, 0.4672, 0.0644], ["Se", 0.5038, 0.1344, 0.0], ["Se", 0.5046, 0.1359, 0.1271], ["Mo", 0.0058, 0.8016, 0.063], ["Se", 0.6709, 0.466, 0.9989], ["Se", 0.6689, 0.4687, 0.1271], ["Mo", 0.0015, 0.2984, 0.0655], ["Se", 0.67, 0.9678, 0.9994], ["Se", 0.6703, 0.9672, 0.1277], ["Ho", 0.8451, 0.5499, 0.4546], ["Mg", 0.6658, 0.9637, 0.7133], ["Ho", 0.7733, 0.7362, 0.336], ["O", 0.9511, 0.602, 0.3745], ["Ho", 0.528, 0.3722, 0.3619], ["Mg", 0.2742, 0.6728, 0.267], ["Mg", 0.7488, 0.1312, 0.5247], ["Mg", 0.5238, 0.2709, 0.4757], ["O", 0.5516, 0.1038, 0.5894], ["O", 0.1709, 0.6031, 0.6613], ["O", 0.0015, 0.0065, 0.6202], ["O", 0.4857, 0.1816, 0.2543], ["Mg", 0.7047, 0.9745, 0.3491], ["Ho", 0.5691, 0.145, 0.7801], ["Mg", 0.1812, 0.033, 0.6255], ["O", 0.9493, 0.4187, 0.4504], ["O", 0.2438, 0.8211, 0.8831], ["O", 0.9847, 0.7195, 0.826], ["O", 0.992, 0.0066, 0.4623], ["Mg", 0.3144, 0.1886, 0.2803], ["Mg", 0.6817, 0.3042, 0.5645], ["Ho", 0.995, 0.9763, 0.2664], ["O", 0.4335, 0.5229, 0.5739], ["O", 0.0789, 0.6147, 0.2649], ["O", 0.196, 0.8624, 0.6133], ["O", 0.2765, 0.5483, 0.3176], ["O", 0.752, 0.8496, 0.7435], ["O", 0.9168, 0.5288, 0.7166], ["O", 0.1066, 0.2639, 0.5579], ["O", 0.3011, 0.7968, 0.5176], ["O", 0.6863, 0.528, 0.308], ["Ho", 0.452, 0.6282, 0.6474], ["Ho", 0.7897, 0.2498, 0.4043], ["O", 0.2227, 0.0923, 0.5516], ["O", 0.5876, 0.7869, 0.8353], ["Ho", 0.0779, 0.7428, 0.684], ["O", 0.3352, 0.8321, 0.3092], ["O", 0.3509, 0.2776, 0.4557], ["O", 0.656, 0.6913, 0.5154], ["Mg", 0.6084, 0.8605, 0.255], ["Mg", 0.9721, 0.6665, 0.5596], ["O", 0.8561, 0.046, 0.539], ["O", 0.5374, 0.0444, 0.7056], ["O", 0.1552, 0.907, 0.4047], ["O", 0.138, 0.1862, 0.2692], ["Mg", 0.2804, 0.0965, 0.4225], ["Ho", 0.5396, 0.6502, 0.7693], ["O", 0.71, 0.3458, 0.8202], ["O", 0.4975, 0.7737, 0.7127], ["O", 0.3676, 0.1609, 0.3544], ["O", 0.9835, 0.3055, 0.6824], ["Mg", 0.5854, 0.3858, 0.2488], ["Ho", 0.4703, 0.0531, 0.3229], ["Ho", 0.3534, 0.0026, 0.5505], ["Mg", 0.2379, 0.7163, 0.5941], ["Mg", 0.5323, 0.0071, 0.4584], ["O", 0.7765, 0.8626, 0.2362], ["O", 0.8884, 0.9782, 0.3362], ["O", 0.338, 0.1597, 0.663], ["Mg", 0.8712, 0.786, 0.7814], ["Ho", 0.2407, 0.406, 0.8309], ["O", 0.7991, 0.0681, 0.4159], ["O", 0.8592, 0.2829, 0.572], ["O", 0.4292, 0.3878, 0.2812], ["Ho", 0.7542, 0.8962, 0.478], ["O", 0.3599, 0.4724, 0.7046], ["O", 0.4303, 0.4277, 0.8072], ["Mg", 0.3988, 0.8619, 0.732], ["O", 0.6475, 0.6352, 0.6522], ["O", 0.7031, 0.3627, 0.6376], ["O", 0.9536, 0.7812, 0.2963], ["O", 0.6459, 0.0382, 0.2794], ["O", 0.0671, 0.5618, 0.5684], ["O", 0.5217, 0.33, 0.5468], ["O", 0.2054, 0.9815, 0.2731], ["O", 0.5383, 0.7518, 0.442], ["O", 0.7389, 0.9754, 0.6442], ["Mg", 0.5862, 0.9507, 0.5984], ["Ho", 0.2253, 0.9158, 0.809], ["O", 0.0137, 0.7371, 0.4892], ["Mg", 0.9792, 0.0946, 0.4], ["O", 0.3189, 0.5995, 0.7942], ["O", 0.6707, 0.2109, 0.4777], ["Ho", 0.8394, 0.8417, 0.6654], ["O", 0.3536, 0.1239, 0.791], ["Mg", 0.9524, 0.2283, 0.7578], ["Mg", 0.2946, 0.3961, 0.424], ["Ho", 0.1773, 0.4821, 0.7237], ["O", 0.1286, 0.2752, 0.3882], ["Ho", 0.4142, 0.7369, 0.376], ["O", 0.6685, 0.2846, 0.3493], ["O", 0.6307, 0.4472, 0.4372], ["Ho", 0.3338, 0.2612, 0.7337], ["O", 0.1461, 0.2669, 0.7642], ["Ho", 0.9322, 0.4397, 0.6365], ["O", 0.7523, 0.3783, 0.2334], ["O", 0.0337, 0.4083, 0.796], ["Ho", 0.8515, 0.4727, 0.3038], ["O", 0.5951, 0.7723, 0.3231], ["Ho", 0.394, 0.7547, 0.8546], ["Mg", 0.0626, 0.5162, 0.3911], ["O", 0.2982, 0.5507, 0.8971], ["O", 0.2173, 0.6895, 0.404], ["Mg", 0.9878, 0.8486, 0.4403], ["Mg", 0.5915, 0.415, 0.802], ["Ho", 0.1221, 0.3363, 0.3129], ["Mg", 0.5997, 0.6107, 0.4404], ["Mg", 0.6559, 0.1865, 0.2375], ["Mg", 0.4536, 0.5605, 0.3032], ["O", 0.7983, 0.5045, 0.5363], ["Mg", 0.1947, 0.7936, 0.4585], ["O", 0.7143, 0.595, 0.7732], ["Ho", 0.6464, 0.5471, 0.5711], ["O", 0.4308, 0.77, 0.5983], ["O", 0.4593, 0.5223, 0.3821], ["Ho", 0.4366, 0.6937, 0.5181], ["Mg", 0.5259, 0.1828, 0.6601], ["Ho", 0.1277, 0.7894, 0.3358], ["O", 0.7621, 0.0959, 0.7733], ["O", 0.9553, 0.3663, 0.34], ["O", 0.9093, 0.9303, 0.8345], ["O", 0.5594, 0.3215, 0.7314], ["O", 0.8923, 0.6649, 0.6285], ["O", 0.2121, 0.79, 0.7475], ["Mg", 0.7526, 0.9411, 0.8097], ["O", 0.4409, 0.6909, 0.2355], ["Mg", 0.0402, 0.0665, 0.535], ["Ho", 0.9314, 0.1525, 0.6165], ["Ho", 0.9081, 0.4973, 0.7989], ["Ho", 0.7186, 0.509, 0.6942], ["O", 0.5399, 0.97, 0.3853], ["O", 0.7962, 0.7358, 0.4201], ["O", 0.4329, 0.9312, 0.8069], ["O", 0.2709, 0.4842, 0.486], ["Ho", 0.0636, 0.4109, 0.5188], ["O", 0.3961, 0.0596, 0.4687], ["O", 0.5987, 0.9423, 0.5168], ["O", 0.9894, 0.8473, 0.7208], ["Ho", 0.3196, 0.3199, 0.5382], ["H", 0.239, 0.9564, 0.2436], ["H", 0.049, 0.6397, 0.2342], ["H", 0.7694, 0.8083, 0.2067], ["H", 0.4367, 0.6566, 0.2012], ["H", 0.3037, 0.536, 0.9333], ["H", 0.9194, 0.923, 0.8707], ["H", 0.9655, 0.7268, 0.8615], ["H", 0.1773, 0.7746, 0.9093]]}, "structure_after_r2scan": {"lattice_angstrom": [[11.46, 0.0, 0.0], [-5.73, 9.924, 0.0], [0.0, 0.0, 25.932]], "sites_fractional": [["Mo", 0.1263, 0.5609, 0.0668], ["Se", 0.7936, 0.2283, 0.0031], ["Se", 0.7924, 0.2287, 0.1318], ["Mo", 0.2938, 0.8956, 0.0669], ["Se", 0.9599, 0.5605, 0.0025], ["Se", 0.9595, 0.561, 0.1312], ["Mo", 0.1267, 0.0613, 0.067], ["Se", 0.7948, 0.7288, 0.002], ["Se", 0.7932, 0.7261, 0.1295], ["Mo", 0.2915, 0.3927, 0.0667], ["Se", 0.9601, 0.0622, 0.003], ["Se", 0.9597, 0.0604, 0.1312], ["Mo", 0.4597, 0.7285, 0.0667], ["Se", 0.1248, 0.3933, 0.0028], ["Se", 0.1269, 0.395, 0.1316], ["Mo", 0.4594, 0.2277, 0.0667], ["Se", 0.1276, 0.8954, 0.0026], ["Se", 0.1263, 0.8943, 0.1312], ["Mo", 0.6274, 0.5604, 0.0656], ["Se", 0.2925, 0.2272, 0.0025], ["Se", 0.2931, 0.2275, 0.1314], ["Mo", 0.7934, 0.8947, 0.0665], ["Se", 0.4595, 0.5607, 0.0029], ["Se", 0.4604, 0.5591, 0.1292], ["Mo", 0.6264, 0.0621, 0.0669], ["Se", 0.293, 0.7288, 0.0029], ["Se", 0.2926, 0.7282, 0.1309], ["Mo", 0.793, 0.3946, 0.0672], ["Se", 0.4599, 0.0614, 0.0025], ["Se", 0.4599, 0.0621, 0.1315], ["Mo", 0.961, 0.7278, 0.0664], ["Se", 0.6269, 0.3931, 0.0022], ["Se", 0.6257, 0.3947, 0.1307], ["Mo", 0.9595, 0.228, 0.0676], ["Se", 0.6263, 0.8953, 0.0025], ["Se", 0.6269, 0.8954, 0.1305], ["Ho", 0.8577, 0.5655, 0.4551], ["Mg", 0.6741, 0.9826, 0.7114], ["Ho", 0.785, 0.7506, 0.3378], ["O", 0.9647, 0.6193, 0.3753], ["Ho", 0.5462, 0.3892, 0.3599], ["Mg", 0.289, 0.6882, 0.2664], ["Mg", 0.7611, 0.1521, 0.5216], ["Mg", 0.5327, 0.2882, 0.4755], ["O", 0.5571, 0.1222, 0.5876], ["O", 0.1753, 0.622, 0.6609], ["O", 0.0085, 0.0243, 0.6185], ["O", 0.5043, 0.198, 0.2548], ["Mg", 0.7135, 0.9878, 0.3514], ["Ho", 0.5787, 0.1659, 0.7777], ["Mg", 0.189, 0.0525, 0.6252], ["O", 0.9588, 0.433, 0.4499], ["O", 0.259, 0.8428, 0.8828], ["O", 0.0, 0.7418, 0.8235], ["O", 0.9983, 0.021, 0.4626], ["Mg", 0.3279, 0.206, 0.28], ["Mg", 0.6904, 0.3234, 0.5644], ["Ho", 0.0079, 0.9886, 0.2713], ["O", 0.4458, 0.5441, 0.5724], ["O", 0.0954, 0.636, 0.263], ["O", 0.2013, 0.8783, 0.6119], ["O", 0.2898, 0.5631, 0.3169], ["O", 0.7576, 0.8674, 0.7419], ["O", 0.9239, 0.5485, 0.7148], ["O", 0.1175, 0.2838, 0.5577], ["O", 0.3122, 0.8131, 0.5174], ["O", 0.7003, 0.5458, 0.3071], ["Ho", 0.4619, 0.6455, 0.6462], ["Ho", 0.8011, 0.2705, 0.4015], ["O", 0.235, 0.1134, 0.5516], ["O", 0.5914, 0.8004, 0.8336], ["Ho", 0.083, 0.7595, 0.6822], ["O", 0.3462, 0.8461, 0.3079], ["O", 0.3598, 0.2954, 0.4563], ["O", 0.6701, 0.71, 0.5152], ["Mg", 0.627, 0.8772, 0.2565], ["Mg", 0.9824, 0.6855, 0.559], ["O", 0.8663, 0.0663, 0.5379], ["O", 0.5469, 0.0654, 0.7037], ["O", 0.1654, 0.9268, 0.4033], ["O", 0.1473, 0.1995, 0.2697], ["Mg", 0.2917, 0.1155, 0.4225], ["Ho", 0.5479, 0.6682, 0.7664], ["O", 0.7215, 0.3665, 0.818], ["O", 0.5041, 0.7911, 0.711], ["O", 0.3851, 0.1798, 0.3549], ["O", 0.9919, 0.3249, 0.6806], ["Mg", 0.6014, 0.4015, 0.2479], ["Ho", 0.473, 0.061, 0.3225], ["Ho", 0.3591, 0.0176, 0.5504], ["Mg", 0.2465, 0.7324, 0.5937], ["Mg", 0.5405, 0.0248, 0.4579], ["O", 0.7973, 0.881, 0.2364], ["O", 0.9011, 0.9875, 0.3389], ["O", 0.3444, 0.1793, 0.6635], ["Mg", 0.8792, 0.806, 0.7791], ["Ho", 0.2479, 0.4276, 0.8273], ["O", 0.8104, 0.0909, 0.4152], ["O", 0.8686, 0.3013, 0.5708], ["O", 0.4441, 0.4045, 0.2785], ["Ho", 0.7627, 0.9127, 0.4789], ["O", 0.3682, 0.4908, 0.7035], ["O", 0.4377, 0.4482, 0.8061], ["Mg", 0.4065, 0.8825, 0.728], ["O", 0.6547, 0.6537, 0.6522], ["O", 0.7129, 0.3832, 0.637], ["O", 0.9643, 0.7874, 0.2966], ["O", 0.6634, 0.0519, 0.284], ["O", 0.075, 0.5774, 0.5677], ["O", 0.5333, 0.3536, 0.5459], ["O", 0.2195, 0.9968, 0.2765], ["O", 0.5483, 0.7654, 0.4417], ["O", 0.7488, 0.9952, 0.6425], ["Mg", 0.5952, 0.9703, 0.597], ["Ho", 0.2412, 0.9376, 0.808], ["O", 0.0259, 0.7535, 0.488], ["Mg", 0.9897, 0.1128, 0.401], ["O", 0.3256, 0.618, 0.7906], ["O", 0.6801, 0.2279, 0.4734], ["Ho", 0.8456, 0.8598, 0.6633], ["O", 0.3661, 0.1447, 0.7898], ["Mg", 0.959, 0.2489, 0.7564], ["Mg", 0.3062, 0.414, 0.4235], ["Ho", 0.1852, 0.4996, 0.7209], ["O", 0.1395, 0.2936, 0.3868], ["Ho", 0.4265, 0.7524, 0.3762], ["O", 0.6872, 0.2976, 0.3388], ["O", 0.6455, 0.4587, 0.4339], ["Ho", 0.3443, 0.2829, 0.7334], ["O", 0.155, 0.287, 0.7632], ["Ho", 0.9394, 0.4572, 0.6354], ["O", 0.775, 0.4049, 0.2323], ["O", 0.0435, 0.4322, 0.7928], ["Ho", 0.8769, 0.5112, 0.3018], ["O", 0.6084, 0.7858, 0.3239], ["Ho", 0.3988, 0.7702, 0.849], ["Mg", 0.0755, 0.5327, 0.3918], ["O", 0.2961, 0.5688, 0.8962], ["O", 0.2292, 0.7102, 0.402], ["Mg", 0.9977, 0.8651, 0.44], ["Mg", 0.6007, 0.4354, 0.8008], ["Ho", 0.1327, 0.3541, 0.3122], ["Mg", 0.6107, 0.6241, 0.4408], ["Mg", 0.6922, 0.226, 0.2605], ["Mg", 0.467, 0.5744, 0.3039], ["O", 0.8078, 0.5228, 0.5355], ["Mg", 0.2085, 0.8134, 0.4583], ["O", 0.723, 0.6145, 0.772], ["Ho", 0.6589, 0.5675, 0.5714], ["O", 0.4408, 0.7876, 0.5977], ["O", 0.4736, 0.5343, 0.3812], ["Ho", 0.4454, 0.7103, 0.5177], ["Mg", 0.5333, 0.2039, 0.6589], ["Ho", 0.1421, 0.8041, 0.3381], ["O", 0.7678, 0.1152, 0.7725], ["O", 0.97, 0.3899, 0.3373], ["O", 0.91, 0.9439, 0.8343], ["O", 0.5679, 0.3419, 0.7302], ["O", 0.8963, 0.6822, 0.6268], ["O", 0.2211, 0.8172, 0.7447], ["Mg", 0.756, 0.9574, 0.8081], ["O", 0.4589, 0.7103, 0.2348], ["Mg", 0.0505, 0.0849, 0.5352], ["Ho", 0.94, 0.1709, 0.615], ["Ho", 0.9175, 0.5199, 0.7963], ["Ho", 0.7281, 0.5297, 0.6933], ["O", 0.5438, 0.9806, 0.385], ["O", 0.8065, 0.7478, 0.42], ["O", 0.4422, 0.9506, 0.8044], ["O", 0.2796, 0.504, 0.4849], ["Ho", 0.0728, 0.4279, 0.5189], ["O", 0.4021, 0.0738, 0.4691], ["O", 0.61, 0.9602, 0.5152], ["O", 0.9907, 0.8612, 0.7173], ["Ho", 0.3304, 0.3398, 0.538], ["H", 0.2481, 0.9636, 0.2478], ["H", 0.0697, 0.6734, 0.2348], ["H", 0.7849, 0.8094, 0.2134], ["H", 0.4554, 0.6674, 0.2025], ["H", 0.3398, 0.5595, 0.9263], ["H", 0.9213, 0.9353, 0.8704], ["H", 0.9732, 0.7499, 0.858], ["H", 0.1798, 0.7782, 0.901]]}, "definitions": "The barrier for holes is the channel's valence edge less the insulator's, and that for electrons is the insulator's conduction edge less the channel's. By our own rule, the glass's valence edge passes over one filled level for every 20 anions, which in oxides usually puts it 0.2 to 0.7 eV under the highest, and with nitrogen can put it further. Its conduction edge passes over up to as many empty levels that are spread over fewer than ten atoms.", "run_times": ["r²SCAN and HSE06 on the channel in our DFT code, 2 runs (3 to 12 atoms): 10 to 58 s each on 16 vCPUs (AMD EPYC).", "melt, quench and vibrations of the glass with PET-MAD, 6 runs (108 atoms): 974 to 2,386 s each on 4 vCPUs (AMD EPYC, Intel Xeon).", "r²SCAN relaxation of the glass in our DFT code, 6 runs (108 atoms): 104 to 237 s each on 16 vCPUs (AMD EPYC).", "levels of the glass in our DFT code, once with HSE06 and twice with dielectric-dependent PBE0, 6 runs (108 atoms): 249 to 486 s each on 16 vCPUs (AMD EPYC, Intel Xeon).", "melt and quench of the film with PET-MAD, 16 runs (147 atoms): 894 to 2,949 s each on 4 vCPUs (AMD EPYC, Intel Xeon).", "relaxation of the sheet on the film with PET-MAD and D3, 16 runs (183 atoms): 288 to 731 s each on 4 vCPUs (AMD EPYC, Intel Xeon).", "r²SCAN+rVV10 relaxation of the stack in our DFT code, 16 runs (183 atoms): 102 to 398 s each on 16 vCPUs (AMD EPYC, Intel Xeon)."]}